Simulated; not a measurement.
{"formula": "Ba2Mg6Zn", "space_group": "C2/m", "property": "orbital make-up of the electronic states", "method": {"name": "r²SCAN, with Löwdin's projections of the states", "program": "our DFT code", "known_error": "In our tests on 61 crystals, our DFT code and VASP agreed within 0.05 eV on a centre and 1 point on a share nine times in ten, but another choice of orbitals often changes a share by 10 to 60% of itself, and typically moves a centre by 0.1 eV, or by 0.3 for an early metal's d and 0.7 for a metal's p."}, "notes": ["Our DFT code projects the states on free atoms' orbitals, made orthogonal by Löwdin's method, and our own script averages over energy, so counts and shares are approximate.", "A shell's centre is the mean energy of the middle 80% of its filled states, over all its element's atoms, and its marks are the means around their 10% and 90% points. Its count includes its share of the bonds, so a formally empty shell has one too.", "In our tests against measurement (in arXiv:1505.05245 and arXiv:2007.11150), r²SCAN put the d states of Zn and Cd 1.6 to 3.2 eV too high.", "Energies are from the Fermi level, and states are counted down to −17 eV. A shell may have gaps between its marks, so its centre is a mean and needn't be a level. Weight in a distant band can pull a mark far out, and the centre too.", "Densities of states are of both spins, and are converged to about 5%, except beside narrow peaks and in dips. Those at the Fermi level are averaged over about 0.1 eV, so beside a steep edge they take in its tail.", "The empty d shell of Ba is projected on for the shares, and not for the counts.", "The d shell of Ba is wide enough to take in part of the neighbours' states, so its weight at the Fermi level can be too high.", "These states are calculated without spin–orbit coupling, which would split Ba 5p."], "caution": "Some of these results are doubtful; see the notes after them.", "values": {"filled_shells": {"Ba 5p": {"electrons_per_atom": 6.0, "centre_eV": -14.11, "lower_mark_eV": -14.4, "upper_mark_eV": -13.9}, "Zn 3d": {"electrons_per_atom": 10.0, "centre_eV": -7.08, "lower_mark_eV": -7.1, "upper_mark_eV": -7.0}}, "states_at_the_fermi_level_per_eV_per_atom": 0.63, "mean_states_per_eV_per_atom_in_ranges_from_the_fermi_level": {"−1.5 to 0 eV": 0.56, "−0.3 to 0 eV": 0.67, "0 to 0.3 eV": 0.62, "0 to 1.5 eV": 0.56}, "shares_at_the_fermi_level_percent": {"Ba 5d": 39, "the rest": 60}, "states_at_the_fermi_level_per_eV_per_atom_of_its_element": {"Ba 5d": 1.12, "Zn 3d": 0.004}}, "structure": {"cell": {"a": 10.501, "b": 6.884, "c": 7.401, "beta": 96.03}, "sites": [["Ba", "4i", 0.3387, 0, 0.1082], ["Mg", "4i", 0.1212, 0, 0.6872], ["Mg", "8j", 0.117, 0.2737, 0.3706], ["Zn", "2a", 0, 0, 0]], "relaxed_in": "r²SCAN", "starting_structure": "a calculated one from the Alexandria database"}, "ground_state": {"method": "r²SCAN", "program": "our DFT code", "energy_above_hull_meV_per_atom": 86, "magnetic_order": "none"}, "notes_on_the_results": {"notes": ["Within 1.5 eV of the Fermi level the density of states, per eV and atom and averaged over about 0.1 eV, is highest (0.68) at −0.15 eV. Within 1.5 eV of the Fermi level it is lowest (0.35) at −1.10 eV.", "The rest of the states lies in shells that aren't named, such as most elements' outer s, or in no orbital, as between the atoms. At the Fermi level it is so large that the named shells are a poor description. Most metals' empty p shells aren't projected on, so their neighbours' counts and shares take in part of that weight."]}, "run_times": {"this_property": ["Our DFT code, r²SCAN single point with density of states, 2 runs (9 atoms, 180 k-points, 1,296-point k-mesh for the density of states): 29 to 37 s each on 16 vCPUs.", "Of these, the runs added for the analysis of the shells (methods run: r²SCAN) used 9.9 vCPU-minutes.", "Of these, the runs added for the analysis of the Fermi level (methods run: r²SCAN) used 7.7 vCPU-minutes.", "A calculation may also rest on runs that weren't added for it."]}}